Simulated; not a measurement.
{"formula": "HfN", "space_group": "Fm-3m", "property": "relaxed structure and ground state", "method": {"name": "LDA", "program": "dft", "in_general": "The crystal is relaxed with density functional theory in a plane-wave PAW code, using LDA, the local density approximation, with spin. DFT starts from a learned potential's guess (PET-MAD or PET-OMat) where that lies near the starting structure, and from the starting structure too where the guess goes far. A few collinear magnetic orders are tried wherever a moment survives, and the relaxation keeps the starting symmetry unless such an order lowers it. All this is at 0 K, for perfectly ordered crystals, without zero-point energy, spin–orbit coupling, a Hubbard U or long-range dispersion forces.", "caveats": ["Its PAW files were made for PBE, and in tests two programs' LDA formation energies typically differed by 0.01 eV per atom, and by 0.02 in oxides."]}, "values": {"volume_Å3_per_atom": 11.15, "density_g_per_cm3": 14.34, "formation_energy_eV_per_atom": -2.106, "band_gap_eV": 0.0, "magnetic_order": "none"}, "structure": {"cell": {"a": 4.468}, "sites": [["Hf", "4a", 0, 0, 0], ["N", "4b", 0.5, 0.5, 0.5]], "relaxed_in": "LDA", "starting_structure": "a measured one from the Crystallography Open Database", "before_relaxation": {"space_group": "Fm-3m", "cell": {"a": 4.518}, "sites": [["Hf", "4a", 0, 0, 0], ["N", "4b", 0.5, 0.5, 0.5]]}}, "measured": ["Measured at an unlisted temperature: a = 4.518 Å (Rudy, Metallurgical Transactions 1, 1249, 1970; COD 1539063). The relaxed volume is 3.3% smaller."], "notes_on_the_results": {"notes": ["Relaxed HfN: space group Fm-3m, 2 atoms in the primitive cell, 11.15 Å³ per atom, 14.34 g/cm³", "Neighbours: Hf has 6 N at 2.23 Å and 12 Hf at 3.16 Å [HfN₆ octahedron]. N has 6 Hf at 2.23 Å.", "Formation energy: −2.106 eV per atom, from hcp Hf (space group P6_3/mmc) and N₂ molecules.", "Magnetism: no moments. No lower state came from starting with parallel spins.", "Band gap (LDA): none, so it is a metal. The density of states at the Fermi level, averaged over about 0.1 eV, is 0.29 per eV per atom."]}, "run_times": {"this_calculation": ["LDA single point, 4 runs (2 atoms): from 2 s (7×7×7 k-mesh, spin-polarised) to 6 s (13×13×13 k-mesh, spin-polarised, light settings) on 4 vCPUs (Intel Xeon), summing to 12 s.", "LDA relaxation, 2 runs (2 atoms): 6 s (16×16×16 k-mesh, 4 steps) and 8 s (21×21×21 k-mesh, 3 steps) on 4 vCPUs (Intel Xeon).", "LDA single point with band energies (2 atoms, 2,000 k-points, bands at 298 k-points): 6 s on 4 vCPUs (Intel Xeon).", "Together these used 2.1 vCPU-minutes."]}}